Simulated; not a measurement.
{"formula": "LaY7O12", "space_group": "C2/c", "property": "electronic permittivity and Born charges", "method": {"name": "HSE06 perturbation theory, with the ions held, on the structure from r²SCAN", "program": "dft", "known_error": "In our tests of HSE06 on 19 crystals without moments, the electronic permittivity was typically 2% from the measured one, and at worst 35% too low."}, "notes": ["The indices and the reflectance, at normal incidence, hold well below the gap and above the vibrations, and the polarisability is by Clausius and Mossotti's relation. A single permittivity is a mean over directions, and the single index and the reflectance follow from the mean electronic permittivity. The principal indices are listed lowest first, and the birefringence is their spread.", "Tensors have x along a and y in the plane of a and b, and a Born tensor is that of the atom at its site's listed position, with a row for each direction of the field. An element's sites are numbered in the structure's order.", "The structure's stability wasn't tested in HSE06.", "The remaining notes are on the crystal's structure and ground state.", "The gap in r²SCAN is typically 20 to 30% too narrow, by our tests."], "values": {"electronic_permittivity": 3.54, "refractive_index": 1.88, "principal_refractive_indices": [1.881, 1.882, 1.884], "birefringence": 0.003, "reflectance_below_the_gap": 0.094, "electronic_polarisability_Å3_per_formula_unit": 33.6, "electronic_permittivity_tensor": [[3.54, 0, 0], [0, 3.54, 0], [0, 0, 3.55]], "born_charges_e": [{"site": "La", "mean": 4.0, "tensor": [[3.54, -0.69, 0.05], [-0.71, 4.0, 0.02], [0.02, 0.05, 4.45]]}, {"site": "Y1", "mean": 3.7, "tensor": [[4.13, 0.01, -0.03], [0.02, 3.7, 0.58], [-0.02, 0.59, 3.27]]}, {"site": "Y2", "mean": 3.62, "tensor": [[3.34, 0, -0.16], [0, 3.47, 0], [-0.13, 0, 4.03]]}, {"site": "Y3", "mean": 3.59, "tensor": [[4.0, 0, -0.04], [0, 3.45, 0], [-0.11, 0, 3.32]]}, {"site": "Y4", "mean": 3.6, "tensor": [[3.54, 0.24, -0.07], [0.27, 3.79, -0.25], [-0.04, -0.21, 3.48]]}, {"site": "Y5", "mean": 3.6, "tensor": [[3.62, -0.27, 0.16], [-0.21, 3.56, -0.23], [0.18, -0.25, 3.62]]}, {"site": "O1", "mean": -2.43, "tensor": [[-2.3, 0.03, -0.01], [-0.01, -2.66, -0.27], [-0.03, -0.35, -2.33]]}, {"site": "O2", "mean": -2.46, "tensor": [[-2.35, 0.35, -0.04], [0.27, -2.69, 0.01], [-0.01, -0.02, -2.34]]}, {"site": "O3", "mean": -2.41, "tensor": [[-2.26, 0.11, -0.14], [0.15, -2.28, 0.19], [-0.18, 0.12, -2.7]]}, {"site": "O4", "mean": -2.48, "tensor": [[-2.74, -0.14, -0.18], [-0.22, -2.34, -0.21], [-0.15, -0.17, -2.35]]}, {"site": "O5", "mean": -2.42, "tensor": [[-2.25, 0.09, 0.14], [0.13, -2.32, -0.18], [0.22, -0.19, -2.68]]}, {"site": "O6", "mean": -2.47, "tensor": [[-2.76, 0.11, 0.22], [0.12, -2.38, -0.2], [0.14, -0.16, -2.26]]}]}, "structure": {"cell": {"a": 15.083, "b": 10.706, "c": 10.697, "beta": 134.75}, "sites": [["La", "4a", 0, 0, 0], ["Y", "4b", 0, 0.5, 0], ["Y", "4e", 0, 0.2235, 0.25], ["Y", "4e", 0, 0.7151, 0.25], ["Y", "8f", 0.2194, 0.2513, 0.721], ["Y", "8f", 0.2463, 0.4982, 0.5269], ["O", "8f", 0.0967, 0.3718, 0.4577], ["O", "8f", 0.1067, 0.1333, 0.7555], ["O", "8f", 0.1278, 0.3584, 0.0296], ["O", "8f", 0.1333, 0.1453, 0.2381], ["O", "8f", 0.1407, 0.404, 0.7699], ["O", "8f", 0.1463, 0.107, 0.5146]], "relaxed_in": "r²SCAN", "starting_structure": "an ordered model of a disordered alloy, made by putting other elements into a structure from the Materials Project or the Crystallography Open Database and relaxing it with the learned potential PET-OMat"}, "ground_state": {"method": "r²SCAN", "program": "dft", "energy_above_hull_meV_per_atom": 13, "magnetic_order": "none"}, "run_times": {"this_property": ["HSE06 single point (40 atoms, 4 k-points): 28 s on 16 vCPUs (AMD EPYC).", "HSE06 DFPT permittivity and Born charges with their ground state (40 atoms, 4 k-points): 11 min on 16 vCPUs (AMD EPYC).", "Together these used 2.9 vCPU-hours."]}}